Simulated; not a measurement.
{"reaction": "SiF3(OiPr) → SiHF3 + Me2CO", "what": "β-Hydride elimination from OiPr in trifluoro(isopropoxy)silane, in the gas", "ligands": {"OiPr": "isopropoxo"}, "about": "Each species is calculated as one uncharged molecule in vacuum, in its lowest form found, whatever its form in a real solid, liquid or vapour. Molecules are chosen to fill series, and some have never been made.", "series": ["β-Hydride elimination from X in SiF3X, in the gas", "β-Hydride elimination from OiPr in Si(OiPr)Z3, in the gas"], "method": {"program": "The DFT code, in Gaussian basis sets, with all electrons and scalar relativity (X2C).", "structures": "Shapes, conformers and spins were searched with the learned potential OrbMol-v2. The lowest few of each spin were then relaxed in PBE0-D3(BJ), which also gave the harmonic vibrations. That used x2c-TZVPPall on C and H, and the energies' basis on other atoms.", "energies": "Single points on those structures, each with a search for lower electronic states, in x2c-TZVPPall (quadruple zeta from K on) with added diffuse functions, and with no counterpoise correction. Open shells are unrestricted, and so is a singlet where that lowers it. Each species has the spin that is lowest in ωB97M-V, which is the main method. ωB97M(2) is a double hybrid.", "CCSD(T)": "On restricted Hartree–Fock orbitals, in x2c-TZVPPall, plus MP2's change on going to x2c-QZVPPall with added diffuse functions. Hf to Hg instead have cc-pwCVTZ-PP and cc-pwCVQZ-PP, with core potentials. The valence is correlated, with any shells just under it, and the rest is frozen. It isn't extrapolated to a complete basis.", "thermal_terms": "An ideal gas at 1 bar, of rigid rotors with PBE0-D3(BJ)'s unscaled harmonic vibrations. The entropy of modes under about 100 cm⁻¹ is damped by Grimme's formula. Only one conformer counts, so entropies and free energies of floppy molecules are rough. All the methods share these terms, and the spin–orbit shift.", "charges_and_bond_orders": "Intrinsic charges and spin populations come from the DFT code's own form of intrinsic atomic orbitals, and bond orders are Wiberg–Mayer indices in similar orbitals.", "spin_orbit_coupling": "Only degenerate radicals' first-order lowering is counted, from their PBE0 orbitals, or for a free atom from the DFT code's built-in PBE atom."}, "check_against_measurements": "This kind of step is unchecked, as the check had no such case. On 16 measured enthalpies of reductive elimination (of H2, CH4, SiH4 or a halogen, mostly from groups 13 and 14), ωB97M-V is off by a mean of 11 kJ/mol (3.7%), and passes the marks that were set beforehand.", "check_of_the_search": "Of 139 random reactions that were searched again, with 2.5 times the effort and other random starts, 0 of 263 species and 2 of 32 saddles came out over 4 kJ/mol lower. The largest fall in a barrier was 41 kJ/mol (13%). The reaction enthalpies moved by a mean of 0.1 kJ/mol (0.04%). That leaves out 1 whose repeat hadn't ended.", "products_less_reactants": {"enthalpy_at_298_K_kJ_per_mol": {"ωB97M-V": 164.4, "PBE0-D3(BJ)": 165.2, "r²SCAN-D4": 165.2, "ωB97M(2)": 162.2, "CCSD(T)": 167.6}, "agreement": "The 5 values agree on its sign. They span 5 kJ/mol, or 3% of ωB97M-V's.", "its_parts_kJ_per_mol": {"ωB97M-V electronic energy": 181.2, "spin–orbit shift": 0.0, "PBE0-D3(BJ) zero-point energy": -19.1, "heating to 298 K": 2.4}, "PBE0-D3(BJ)_entropy_at_298_K_J_per_mol_K": 167, "ωB97M-V_Gibbs_energy_at_1_bar_kJ_per_mol": {"298 K": 115, "500 K": 80, "700 K": 46}, "D3(BJ)_dispersion's_part_of_PBE0's_value_kJ_per_mol": 9.4}, "barrier": {"path": "One step, in the reactant's spin, in which a hydrogen moves from the ligand's β carbon to the centre, through a four-membered ring. No other mechanism was searched, and one may be faster.", "search": "It's the lowest found in 16 tries with the learned potential OrbMol-v2, refined in PBE0-D3(BJ). Only the potential's own saddle, which lies close by, was followed downhill to both sides.", "check_against_measurements": "This reaction counts as unchecked, as the check had too few cases like it. A check on 9 measured activation energies (of β-hydride elimination from alkyls of B, Al and Ga, and of the decay of SiH4, Si2H6 and GeH4) missed its marks, as only 5 gave a saddle in PBE0. With ωB97M-V added for such saddles, 9 of the same cases give one, and ωB97M-V is off by a mean of 10 kJ/mol (6.3%), and most on Si2H6, whose saddle lies under its products. Its changes between like molecules are 83% off, and too few are clear for a verdict.", "from_the_separate_reactants_to_the_saddle_without_tunnelling": {"enthalpy_at_298_K_kJ_per_mol": {"ωB97M-V": 281.6, "PBE0-D3(BJ)": 273.7, "r²SCAN-D4": 266.2, "ωB97M(2)": 288.8, "CCSD(T)": 297.8}, "agreement": "The 5 values agree on its sign. They span 32 kJ/mol, or 11% of ωB97M-V's.", "its_parts_kJ_per_mol": {"ωB97M-V electronic energy": 297.5, "spin–orbit shift": 0.0, "PBE0-D3(BJ) zero-point energy": -15.1, "heating to 298 K": -0.9}, "PBE0-D3(BJ)_entropy_at_298_K_J_per_mol_K": -14, "ωB97M-V_Gibbs_energy_at_1_bar_kJ_per_mol": {"298 K": 286, "500 K": 288, "700 K": 290}, "D3(BJ)_dispersion's_part_of_PBE0's_value_kJ_per_mol": -1.9}, "saddle_in_PBE0-D3(BJ)": {"imaginary_wavenumber_cm⁻¹": 504, "breaking": [{"bond": "C–H", "length_Å": 1.676, "order": 0.23}, {"bond": "Si–O", "length_Å": 1.879, "order": 0.39}], "forming": [{"bond": "Si–H", "length_Å": 1.568, "order": 0.52}], "moving_hydrogen's_intrinsic_charge_e": -0.18, "centre's_intrinsic_charge_e": 1.88, "atoms_Å": "Si 0.000 0.000 0.000; F -0.663 -1.414 0.277; F 1.428 -0.303 0.694; F 0.544 0.313 -1.457; C -2.454 1.363 1.648; C -1.656 1.569 0.403; C -1.322 2.973 0.018; O -1.682 0.664 -0.509; H -2.474 0.312 1.926; H -3.478 1.667 1.398; H -2.105 1.983 2.472; H -0.161 1.162 1.040; H -2.253 3.405 -0.365; H -0.992 3.568 0.867; H -0.589 2.991 -0.785"}}, "rates": {"method": "Transition-state theory for this one path, with no tunnelling or recrossing. It's capped where the step or its reverse would outrun the collisions of hard spheres 5 Å across. It's the forward rate alone, in the high-pressure limit, so a small molecule at a reactor's pressure can be far slower, and a surface far faster. The rates aren't checked against measurements, and an error of 10 kJ/mol changes one 8-fold at 300 °C. The methods share their entropies, whose error can be tenfold too, and isn't in the spread.", "200 °C": {"log10_of_the_rate_per_s": {"ωB97M-V": -18.8, "PBE0-D3(BJ)": -17.9, "r²SCAN-D4": -17.1, "ωB97M(2)": -19.6, "CCSD(T)": -20.6}, "spread_across_methods_in_powers_of_ten": 3.5, "in_ωB97M-V": {"set_by": "the saddle", "ΔH_kJ_per_mol": 282, "log10_of_the_prefactor_of_exp(−ΔH/RT)_per_s": 12.3}}, "300 °C": {"log10_of_the_rate_per_s": {"ωB97M-V": -13.2, "PBE0-D3(BJ)": -12.5, "r²SCAN-D4": -11.8, "ωB97M(2)": -13.9, "CCSD(T)": -14.7}, "spread_across_methods_in_powers_of_ten": 2.9, "in_ωB97M-V": {"set_by": "the saddle", "ΔH_kJ_per_mol": 281, "log10_of_the_prefactor_of_exp(−ΔH/RT)_per_s": 12.4}}, "400 °C": {"log10_of_the_rate_per_s": {"ωB97M-V": -9.3, "PBE0-D3(BJ)": -8.7, "r²SCAN-D4": -8.1, "ωB97M(2)": -9.9, "CCSD(T)": -10.6}, "spread_across_methods_in_powers_of_ten": 2.5, "in_ωB97M-V": {"set_by": "the saddle", "ΔH_kJ_per_mol": 281, "log10_of_the_prefactor_of_exp(−ΔH/RT)_per_s": 12.5}}}, "species": [{"species": "SiF3(OiPr)", "name": "trifluoro(isopropoxy)silane", "formula": "C3H7F3OSi", "spin": "singlet", "starts_relaxed": {"by the learned potential": 24, "by DFT, until clearly higher": 2}, "in_PBE0-D3(BJ)": {"bonds_to_the_centre": [{"ligand": "F", "count": 3, "distances_Å": {"Si–F": 1.567}, "bond_order": 0.69, "relaxed_force_constant_N_per_m": 609, "ligand's_intrinsic_charge_e": -0.55}, {"ligand": "OiPr", "count": 1, "distances_Å": {"Si–O": 1.593}, "bond_order": 0.85, "relaxed_force_constant_N_per_m": 575, "ligand's_intrinsic_charge_e": -0.41}], "angles_degrees": {"F–Si–F": [106, 108, 109], "F–Si–O": [109, 112, 113]}, "centre's_charge_e": {"intrinsic": 2.07, "Bader": 3.33}, "dipole_moment_D": 2.83, "highest_filled_level_eV": -9.16, "orbital_gap_eV": 8.82, "zero_point_energy_kJ_per_mol": 285.6, "entropy_at_298_K_J_per_mol_K": 407, "strongest_harmonic_infrared_bands_[cm⁻¹,km/mol]": [[974, 192], [1002, 190], [1120, 167], [1158, 327], [3141, 65]], "atoms_Å": "Si 0.000 0.000 0.000; F -0.239 -0.884 -1.272; F -0.168 -0.919 1.268; F 1.497 0.489 0.003; C -1.894 2.044 2.061; C -1.051 2.360 0.846; C -1.584 3.525 0.047; O -1.025 1.219 -0.028; H -1.493 1.193 2.612; H -2.916 1.810 1.758; H -1.921 2.904 2.733; H -0.024 2.579 1.159; H -2.599 3.313 -0.294; H -1.606 4.426 0.662; H -0.958 3.715 -0.825"}}, {"species": "SiHF3", "name": "trifluorosilane", "formula": "HF3Si", "spin": "singlet", "starts_relaxed": {"by the learned potential": 16, "by DFT, until clearly higher": 3}, "in_PBE0-D3(BJ)": {"bonds_to_the_centre": [{"ligand": "H", "count": 1, "distances_Å": {"Si–H": 1.46}, "bond_order": 0.88, "relaxed_force_constant_N_per_m": 318, "ligand's_intrinsic_charge_e": -0.18}, {"ligand": "F", "count": 3, "distances_Å": {"Si–F": 1.573}, "bond_order": 0.69, "relaxed_force_constant_N_per_m": 591, "ligand's_intrinsic_charge_e": -0.55}], "angles_degrees": {"F–Si–F": [108], "F–Si–H": [111]}, "centre's_charge_e": {"intrinsic": 1.83, "Bader": 3.2}, "dipole_moment_D": 1.34, "highest_filled_level_eV": -11.26, "orbital_gap_eV": 11.25, "zero_point_energy_kJ_per_mol": 47.0, "entropy_at_298_K_J_per_mol_K": 278, "strongest_harmonic_infrared_bands_[cm⁻¹,km/mol]": [[414, 66], [828, 40], [849, 79], [992, 492], [2356, 57]], "atoms_Å": "Si 0.000 0.000 0.000; H 1.068 -0.788 -0.609; F 0.428 1.508 0.130; F -0.339 -0.542 1.437; F -1.306 -0.068 -0.873"}}, {"species": "Me2CO", "name": "acetone", "formula": "C3H6O", "smiles": "CC(C)=O", "spin": "singlet"}], "run_times": ["search over shapes, conformers and spins, with the learned potential OrbMol-v2, 3 runs (5 to 15 atoms): 10 to 51 s each on 4 vCPUs (AMD EPYC, Intel Xeon).", "PBE0-D3(BJ) relaxations and vibrations, in the DFT code (15 atoms): 103 s on 8 vCPUs (AMD EPYC).", "single points in four functionals, with PBE0's charges and bond orders, in the DFT code, 2 runs (15 atoms): 74 to 76 s each on 8 vCPUs (AMD EPYC).", "PBE0-D3(BJ) relaxations and vibrations, in the DFT code, 2 runs (5 to 10 atoms): 15 to 36 s each on 4 vCPUs (AMD EPYC).", "single points in four functionals, with PBE0's charges and bond orders, in the DFT code, 2 runs (5 to 10 atoms): 15 to 29 s each on 4 vCPUs (AMD EPYC).", "CCSD(T) in a triple-zeta basis, and MP2 in a quadruple-zeta one, in the DFT code, 2 runs (15 atoms): 205 to 211 s each on 16 vCPUs (AMD EPYC, Intel Xeon).", "CCSD(T) in a triple-zeta basis, and MP2 in a quadruple-zeta one, in the DFT code (5 atoms): 9 s on 4 vCPUs (AMD EPYC).", "CCSD(T) in a triple-zeta basis, and MP2 in a quadruple-zeta one, in the DFT code (10 atoms): 11 s on 8 vCPUs (AMD EPYC).", "search for the saddle point, with the learned potential OrbMol-v2 (15 atoms): 180 s on 4 vCPUs (AMD EPYC).", "PBE0-D3(BJ) saddle search and vibrations, in the DFT code (15 atoms): 97 s on 8 vCPUs (AMD EPYC)."]}